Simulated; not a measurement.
{"formula": "Ca2MnPd5Cu2", "space_group": "P4/mbm", "property": "orbital make-up of the electronic states", "method": {"name": "r²SCAN, with Löwdin's projections of the states", "program": "our DFT code", "known_error": "In our tests on 61 crystals, our DFT code and VASP agreed within 0.05 eV on a centre and 1 point on a share nine times in ten, but another choice of orbitals often changes a share by 10 to 60% of itself, and typically moves a centre by 0.1 eV, or by 0.3 for an early metal's d and 0.7 for a metal's p."}, "notes": ["Our DFT code projects the states on free atoms' orbitals, made orthogonal by Löwdin's method, and our own script averages over energy, so counts and shares are approximate.", "A shell's centre is the mean energy of the middle 80% of its filled states, over all its element's atoms, and its marks are the means around their 10% and 90% points. Its count includes its share of the bonds, so a formally empty shell has one too.", "Energies are from the Fermi level, and states are counted down to −12 eV. A shell may have gaps between its marks, so its centre is a mean and needn't be a level. Weight in a distant band can pull a mark far out, and the centre too.", "Densities of states are of both spins, and are converged to about 5%, except beside narrow peaks and in dips. Those at the Fermi level are averaged over about 0.1 eV, so beside a steep edge they take in its tail.", "The empty d shell of Ca is projected on for the shares, and not for the counts.", "The d shell of Ca is wide enough to take in part of the neighbours' states, so its weight at the Fermi level can be too high.", "The remaining notes are on the crystal's structure and ground state.", "r²SCAN can give a metal moments that are too large, or that the real one lacks, and can choose the wrong order."], "caution": "Some of these results are doubtful; see the notes after them.", "structure": {"cell": {"a": 9.434, "c": 3.788}, "sites": [["Ca", "4g", 0.1751, 0.6751, 0], ["Mn", "2a", 0, 0, 0], ["Pd", "2c", 0, 0.5, 0.5], ["Pd", "8j", 0.0649, 0.2026, 0.5], ["Cu", "4g", 0.3771, 0.8771, 0]], "relaxed_in": "r²SCAN", "starting_structure": "a calculated one from the Alexandria database"}, "values": {"filled_shells": {"Mn 3d": {"electrons_per_atom": 5.3, "centre_eV": -3.53, "lower_mark_eV": -4.5, "upper_mark_eV": -1.9}, "Pd 4d": {"electrons_per_atom": 9.5, "centre_eV": -2.8, "lower_mark_eV": -4.3, "upper_mark_eV": -1.3}, "Cu 3d": {"electrons_per_atom": 9.8, "centre_eV": -2.7, "lower_mark_eV": -4.1, "upper_mark_eV": -1.4}}, "states_at_the_fermi_level_per_eV_per_atom": 0.27, "mean_states_per_eV_per_atom_in_ranges_from_the_fermi_level": {"−1.5 to 0 eV": 0.76, "−0.3 to 0 eV": 0.27, "0 to 0.3 eV": 0.26, "0 to 1.5 eV": 0.42}, "shares_at_the_fermi_level_percent": {"Pd 4d": 23, "Ca 3d": 11, "Cu 3d": 5, "Mn 3d": 5, "the rest": 55}, "states_at_the_fermi_level_per_eV_per_atom_of_its_element": {"Ca 3d": 0.15, "Mn 3d": 0.13, "Pd 4d": 0.12, "Cu 3d": 0.069}}, "ground_state": {"method": "r²SCAN", "program": "our DFT code", "energy_above_hull_meV_per_atom": 65, "magnetic_order": "antiferromagnetic"}, "notes_on_the_results": {"notes": ["Within 1.5 eV of the Fermi level the density of states, per eV and atom and averaged over about 0.1 eV, is highest (2.15) at the lower end of that range. Within 1.5 eV of the Fermi level it is lowest (0.25) at +0.15 eV.", "The rest of the states lies in shells that aren't named, such as most elements' outer s, or in no orbital, as between the atoms. At the Fermi level it is so large that the named shells are a poor description. Most metals' empty p shells aren't projected on, so their neighbours' counts and shares take in part of that weight."]}, "run_times": {"this_property": ["Our DFT code, r²SCAN single point with density of states, 2 runs (40 atoms, 80 k-points, 441-point k-mesh for the density of states, spin-polarised): 6.2 to 6.3 min each on 16 vCPUs (Intel Xeon).", "Of these, the runs added for the analysis of the shells (methods run: r²SCAN) used 99 vCPU-minutes.", "Of these, the runs added for the analysis of the Fermi level (methods run: r²SCAN) used 1.7 vCPU-hours.", "A calculation may also rest on runs that weren't added for it."]}}